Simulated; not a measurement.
{"formula": "Rb2Bi2Ga2O7", "space_group": "P-3m1", "property": "Bader charges", "method": {"name": "r²SCAN, with Bader's analysis of the density", "program": "our DFT code", "known_error": "In our tests on over 100 crystals, our DFT code's and VASP's mean charges of an element differed by 0.01 e in the median, and by about 0.3 e at most, in perchlorates, where our DFT code's match a calculation with all the electrons."}, "notes": ["Sites are numbered by element in the order of the structure's list, and are given only where an element's atoms differ by 0.05 e or more.", "A Bader charge is not an oxidation state: in a salt it's usually smaller, and in an alloy it also counts how the atoms share the space.", "Our own script averages the atoms' charges, and gives any maximum of the density on a bond between two like atoms of a non-metal or metalloid to those atoms.", "The values leave out spin–orbit coupling."], "structure": {"cell": {"a": 5.867, "c": 8.541}, "sites": [["Rb", "2d", "1/3", "2/3", 0.4126], ["Bi", "2d", "1/3", "2/3", 0.851], ["Ga", "2c", 0, 0, 0.212], ["O", "1a", 0, 0, 0], ["O", "6i", 0.1692, 0.8308, 0.7102]], "relaxed_in": "r²SCAN", "starting_structure": "a calculated one, made by putting other elements into a structure from the Materials Project or the Crystallography Open Database and relaxing it with the learned potential PET-OMat"}, "values": {"mean_charges_e": {"Rb": 0.87, "Bi": 1.71, "Ga": 1.94, "O": -1.29}, "charges_of_unlike_sites_e": {"O1": -1.41, "O2": -1.27}, "mean_basin_volumes_Å3": {"Rb": 26.0, "Bi": 29.4, "Ga": 9.3, "O": 17.8}}, "ground_state": {"method": "r²SCAN", "program": "our DFT code", "energy_above_hull_meV_per_atom": 1, "magnetic_order": "none"}, "notes_on_the_results": {"notes": ["The remaining notes are on the crystal's structure and ground state.", "Without spin–orbit coupling, a wide gap in r²SCAN of an oxide of Bi is typically within about 10% of the measured edge of absorption."]}, "run_times": {"this_property": ["Our DFT code, r²SCAN single point with Bader charges (13 atoms, 240 k-points): 21 s on 4 vCPUs (Intel Xeon)."]}}